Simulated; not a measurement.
{"formula": "Ac3NpN4", "space_group": "Pmn2_1", "property": "Mössbauer parameters", "of": {"nucleus": "237Np"}, "method": {"name": "r²SCAN", "program": "dft", "known_error": "In our tests its isomer shifts missed 6 measured ones by 6 mm/s on average, of a range of 92."}, "notes": ["The parameters are for atoms at rest. They are calculated with harder PAW data than usual. Velocities are for the γ ray of 59.54 keV. The coupling is eQVzz, for the ground level's tabulated quadrupole moment Q of +3886 mb (Stone, IAEA, INDC(NDS)-0833, 2021).", "The isomer shift is against NpAl₂, from the density at the nucleus by a straight line that is fitted to the measured shifts of 6 sites. So few sites, of which only one is in a metal, make the known error itself unsure. The one of Np(VI) was missed by 16 mm/s when it was left out of the fit. We haven't compared this nucleus's calculated couplings with measured ones.", "Spin–orbit coupling is left out, which can move the gradients at and beside Np. In our tests it moved some heavy elements' by next to nothing, and Bi's in Bi₂Se₃ by over half.", "The gradients are those of the magnetic state, whose order, uneven filling of the orbitals or slight distortion can give a site a gradient or an asymmetry that the structure's symmetry forbids.", "The remaining notes are on the crystal's structure and ground state.", "A partly filled 5f shell has several states in r²SCAN, and a calculation can end in one that is up to 0.1 eV per atom above the lowest, with another gap and another ranking of the magnetic orders. In our tests, r²SCAN's volumes for metals with moments on uranium, plutonium or americium ran from 6% too small to 15% too large.", "The ground state's moments on neptunium are the spins alone, without the orbital moments that spin–orbit coupling brings. The real moments on neptunium, and their order, may be quite different, and in many such metals they vanish.", "DFT can miss strong correlation in the 5f bands of neptunium, so the real states at the Fermi level may be quite different.", "r²SCAN can give a metal moments that are too large, or that the real one lacks, and can choose the wrong order."], "caution": "The crystal's structure or ground state is in some doubt; see the notes after the results.", "values": {"sites": {"Np": {"isomer_shift_mm_per_s": -10, "quadrupole_coupling_mm_per_s": null}}}, "structure": {"cell": {"a": 8.286, "b": 7.145, "c": 6.281}, "sites": [["Ac", "2a", 0, 0.1524, 0], ["Ac", "4b", 0.2506, 0.672, 0.0006], ["Np", "2a", 0, 0.8254, 0.5022], ["N", "2a", 0, 0.1375, 0.4115], ["N", "2a", 0, 0.8254, 0.8544], ["N", "4b", 0.237, 0.6758, 0.4126]], "relaxed_in": "r²SCAN", "starting_structure": "a calculated one from the Alexandria database"}, "ground_state": {"method": "r²SCAN", "program": "dft", "energy_above_hull_meV_per_atom": 3, "magnetic_order": "antiferromagnetic", "kind_of_order_is_decided_in_this_method": false}, "notes_on_the_results": {"notes": ["At Np the calculation gives a quadrupole coupling eQVzz of +46.76 mm/s, from Vzz = +23.9 along c (towards a neighbouring N) and η = 0.40, with Vzz in 10²¹ V/m².", "No quadrupole coupling is given as a value, since the f shell may be partly filled, and this calculation can't be relied on for which of its orbitals are filled.", "No hyperfine field is given, since at Np it usually comes mostly from the 5f electrons' orbital moment, which needs spin–orbit coupling.", "The remaining notes are on the crystal's structure and ground state.", "The magnetic order is undecided, since the lowest states are too close to rank with confidence.", "The ground state's bands, in r²SCAN, touch or overlap only slightly, and that functional can close a real gap.", "Spin–orbit coupling takes the ground state's density of states at the Fermi level from 0.13 to 0.32 per eV per atom."]}, "run_times": {"this_property": ["r²SCAN single point with electric field gradients (32 atoms, 140 k-points, spin-polarised, 800 eV cutoff): 5.0 min on 32 vCPUs (Intel Xeon).", "r²SCAN single point with electric field gradients (32 atoms, 105 k-points, spin-polarised, 800 eV cutoff): 26 min on 16 vCPUs (Intel Xeon).", "Together these used 9.6 vCPU-hours."]}}